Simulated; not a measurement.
{"formula": "Al2SnSe4", "space_group": "I4/m", "property": "Bader charges", "method": {"name": "r²SCAN+rVV10, with Bader's analysis of the density", "program": "our DFT code", "known_error": "In our tests on over 100 crystals, our DFT code's and VASP's mean charges of an element differed by 0.01 e in the median, and by about 0.3 e at most, in perchlorates, where our DFT code's match a calculation with all the electrons."}, "notes": ["A Bader charge is not an oxidation state: in a salt it's usually smaller, and in an alloy it also counts how the atoms share the space.", "Our own script averages the atoms' charges, and gives any maximum of the density on a bond between two like atoms of a non-metal or metalloid to those atoms.", "The values leave out spin–orbit coupling."], "caution": "The crystal's structure or ground state is in some doubt; see the notes after the results.", "structure": {"cell": {"a": 7.735, "c": 6.154}, "sites": [["Al", "4d", 0, 0.5, 0.25], ["Sn", "2a", 0, 0, 0], ["Se", "8h", 0.1808, 0.3454, 0]], "relaxed_in": "r²SCAN+rVV10", "starting_structure": "a calculated one from the Alexandria database"}, "values": {"mean_charges_e": {"Al": 2.23, "Sn": 1.07, "Se": -1.38}, "mean_basin_volumes_Å3": {"Al": 6.0, "Sn": 28.8, "Se": 35.8}}, "ground_state": {"method": "r²SCAN+rVV10", "program": "our DFT code", "energy_above_hull_meV_per_atom": 97, "magnetic_order": "none"}, "notes_on_the_results": {"notes": ["The remaining notes are on the crystal's structure and ground state.", "Another structure of this formula, one built by analogy with a form of PbAl₂Se₄, in space group Cccm, lies 69 meV per atom below the crystal.", "At its size, the gap in r²SCAN+rVV10 is typically 20 to 40% too narrow, by our tests, and can be under half the real one."]}, "run_times": {"this_property": ["Our DFT code, r²SCAN+rVV10 single point with Bader charges (7 atoms, 192 k-points): 14 s on 4 vCPUs (AMD EPYC)."]}}